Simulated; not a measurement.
{"title": "A matched pair for the selective deposition of HfO₂: HfCp(NMe₂)₃, with PhSH as the inhibitor, on Ru(0001) and on HfO₂", "precursor": "HfCp(NMe₂)₃ [(cyclopentadienyl)tris(dimethylamido)hafnium]", "inhibitor": "PhSH [benzenethiol]", "co-reactant": "H₂O [water]", "series": ["Selective deposition: HfCp(NMe₂)₃ [(cyclopentadienyl)tris(dimethylamido)hafnium], after each inhibitor, on two surfaces. The first is bare Ru(0001), and the second is amorphous HfO₂ with 6.7 OH per nm²"], "method": "Plane-wave PAW DFT, on periodic slabs. Learned potentials quenched any glass and proposed the poses and paths, and r²SCAN+rVV10 refined the lowest, so it gives the structures, bond lengths and charges. The other functionals' energies are single points on those structures, with hybrids only where the slab has a gap. A lower pose or path may exist, and only a few sorts of first reaction were searched. On a layer those were up to three sorts at what is left of the surface, and one attack on the inhibitor.", "known_errors": "Such calculations failed our test of whether they predict a measured selectivity. A kinetic rule, which we fixed beforehand, turned their energies into a call of growth on one surface, on the other, or with no selectivity. It was right for 22 of 50 published cases (44%), where always saying “no selectivity” is right for 25. Of the 25 selective cases it got 6 and had 3 backwards, and it called 9 of the other 25 selective. Where all the functionals agreed it was right for 19 of 38. On 24 further cases it got 11, as does that same guess. This tests the slabs, the energies and that rule together, and says nothing of any one energy's accuracy. The simpler comparisons of rates that are given here weren't tested themselves, and neither they nor the methods' agreement should be read as a forecast of whether or where a film grows. Each surface is one small, ideal patch, which is taken to stay as it is. A rate is that of the most reactive site that was found, however scarce, so a face with few such sites can seem as reactive as one with many. Steps, grain boundaries, dirt, later reactions, the precursor's decomposition in the gas and the growth of nuclei are left out, so a ratio of first steps' rates isn't a film's selectivity. This method's transition states missed our check against measurements: r²SCAN+rVV10 put 18 of 19, mostly of small molecules on silicon and metals, lower against the gas than experiments do, and was off by 0.38 eV on average (76% of their mean size, or 3.7 decades in a rate at 250 °C), and rev-vdW-DF2 by 0.30 eV (59%). A second check judged r²SCAN+rVV10's mean errors by pass marks that we fixed beforehand. Its measurements are mostly of small molecules, and its desorptions mostly of weakly bound ones, near 200 K. The 55 free-energy barriers to desorption from metals were 22% off, mostly too high, which passes, but is no better than guessing one value for all (rev-vdW-DF2 was 30% off, mostly too low, and misses). Without Au and Ag r²SCAN+rVV10's error is 32%, which would miss. The 31 on bare oxides and graphite were 18% off, which passes (rev-vdW-DF2 was 29% off, and misses). The 20 prefactors of desorption were 1.5 decades off, mostly too high, which only just passes, but is no better than guessing one value for all. The 16 free-energy barriers to a first reaction on metals were 26% off, mostly too low, which misses (rev-vdW-DF2 was 26% off, mostly too low, and misses). The 14 free-energy barriers to a layer's decomposition on metals were 51% off, mostly too high, which misses, and is no better than guessing one value for all (rev-vdW-DF2 was 50% off, and misses). The worst was four times too high, in a perfect layer that left its fragments no free site, and 3 more layers gave no value. The 10 chances that a precursor reacts at a collision were 4.2 decades off, too high in 8, which misses, and is no better than guessing one value for all (rev-vdW-DF2 was 4.0 decades off, too high in 8, and misses). About half of those references are our estimates from the dose that saturates a face, whereas the calculation is for its best site. The 12 chances that H₂ or CH₄ reacts at a collision with a metal were 1.6 decades off, too high in 12, which passes (rev-vdW-DF2 was 1.0 decades off, too high in 10, and passes). The 43 full layers' densities were 27% off, which misses. On metals the outcome was right for 42 of 43 molecules that react on heating, and 18 of 27 that leave whole, which misses. Another 5 of its slowest cases hadn't ended. No rate was checked for a precursor of Mo, Ru or Hf, on a native oxide, or for any precursor on a layer.", "definitions": "Energies are electronic ones, in eV, with no zero-point term. A binding energy, a top and a reaction energy count from the surface and the molecule apart, and are negative where they lie lower. A reaction's top is its highest saddle, or what stands in for one, and its products may lie higher still. Its barrier is that top above the whole molecule's bound state, as it's given. No barrier was searched between that state and the gas or a path's start, so the desorption barrier is taken as the binding's size. A reaction's values are those of the site where its path was followed, and its product may lie lower at another. A table of the fastest reaction's rates takes each method's own fastest at each temperature. But on a layer each reaction's way in from the gas was followed too, and gives the top where it's the harder step. A layer's loss counts from the intact layer, with any co-reactant apart. It's that of one of the better-held molecules, so a weaker one may go sooner, and the last ones later. A method that has no value for it is given r²SCAN+rVV10's in the fates. Those and the uptakes are a freshly dosed layer's, before any co-reactant. A star marks what is bound to the surface, and ·H a molecule or ligand that has taken up a hydrogen.", "rates": {"about": "Rates are by transition-state theory, from each named method's energies on r²SCAN+rVV10's structures, with a value for each temperature. The spread is the range of the methods' logarithms. rev-vdW-DF2 and optB88-vdW are close kin, so their agreement shows little. Gases are ideal, with their translation, rigid rotation, symmetry number and spin. Calculated vibrations are r²SCAN+rVV10's harmonic ones, of the whole molecule and of the surface's light atoms that it engages. A small imaginary one counts as real, and any under 50 cm⁻¹ is raised to that. Estimated vibrations come from a rule of ours, which turns a gas's rigid motions into soft vibrations and is fitted to calculated ones, so their prefactors are only typical ones. On 919 calculated states, most of them outside that fit, it misses the free energy's thermal part by 12% on average (about 13-fold in a rate at 280 °C), and by far more with bulky ligands, so it's shifted to match a like calculated state where there is one. For a bulky precursor that is bonded or reacting on an insulator's layer, that shift instead comes from fits of ours to how tightly its structure is held, made on about 4,000 calculated states. With each face left out in turn, they miss those states' thermal part by 5% on average (about threefold in a rate at 250 °C). They're less sure in the most crowded states, and at a top that is no saddle. On a conductor's layer the same fits are used, and are less sure, since they were made on insulators. They're corrected there by half of their mean miss on the clean face, for that precursor or else for others. Every site is taken to cover 0.2 nm², to match the calculated one, to ignore its neighbours and to trap each molecule that strikes it while it's empty. Desorption follows from that by detailed balance. “At once” marks a constant over kT/h, about 10¹³ s⁻¹, where this theory fails and no spread is given. A reaction's rate is how fast an unreacted site is converted for good, if that were its only reaction. A product can fall back until its by-product leaves, or until a further step uses it up, which is assumed to take a second. Only the time that a site spends unreacted is counted, so a rate can exceed that step's. A layer's group that leaves as a molecule counts as lost only once it's in the gas. An H atom that splits off an arriving molecule on a metal is assumed not to return. The rate includes the wait for a molecule, so it can't exceed the collisions, and methods that all reach that limit may still differ on the barrier. Tunnelling, other conformers and a weakly bound molecule's free gliding are left out, so the spread isn't the whole error. These are single steps on an ideal face, and not rates of growth.", "celsius": [150, 250, 350], "pressures_Pa": {"precursor": 10, "inhibitor": 100, "co-reactant": 100}}, "surfaces": {"Ru(0001)": {"is": "bare Ru(0001)", "work_function_eV": {"r²SCAN+rVV10": 5.15}}, "HfO₂": {"is": "amorphous HfO₂ with 6.7 OH per nm²", "note": "This is one patch of 1.2 nm² of one glass, whose sites differ from each other and from other patches'.", "slab's_band_edges_from_the_vacuum_eV": {"r²SCAN+rVV10": {"highest_filled": -5.69, "lowest_empty": -1.4}, "HSE06-D3(BJ)": {"highest_filled": -6.39, "lowest_empty": -1.07}}}}, "precursor_on_the_clean_surfaces": {"HfO₂": {"cell": "1.19 nm², 105 atoms before the gas, 1×1 k-points and 540 eV", "doubts": ["Some of these results are doubtful; see the notes after them."], "whole_molecule": {"held_by": "1 bond between its Hf and the face's O, 1 bond between its N and the face's Hf and 1 hydrogen bond between its N and the face's H", "shortest_distances_Å": {"its Hf to the face's O": 2.12, "its N to the face's Hf": 2.43, "its N to the face's H": 1.7}, "its_most_stretched_bond": "Hf–N, by 14%", "bader_charge_of_the_bound_molecule_e": 0.07, "binding_energy_eV": {"r²SCAN+rVV10": -1.75, "rev-vdW-DF2": -1.42, "optB88-vdW": -1.76, "HSE06-D3(BJ)": -1.78, "ωB97M-V": -1.88, "spread": "0.46 eV (26%)"}, "vibrations": "calculated"}, "fastest_reaction_by_r²SCAN+rVV10_at_250_C": {"equation": "O–H* + HfCp(NMe₂)₃ → O–Hf(C₅H₅)(NMe₂)₂* + HNMe₂", "doubts": ["Some of these results are doubtful; see the notes after them."], "sort": "exchange of its NMe₂ with the face's O–H", "lengths_at_its_top_Å": {"O–H, parting": 1.12, "H–N, forming": 1.45, "Hf–O, forming": 2.11}, "reaction_energy_with_the_by_product_in_the_gas_eV": {"r²SCAN+rVV10": -1.68, "rev-vdW-DF2": -1.4, "optB88-vdW": -1.63, "HSE06-D3(BJ)": -1.87, "ωB97M-V": -1.83, "spread": "0.47 eV (28%)"}, "the_same_with_the_product_settled_to_a_lower_form_which_the_rates_do_not_use_eV": {"r²SCAN+rVV10": -1.89, "rev-vdW-DF2": -1.62, "optB88-vdW": -1.85, "HSE06-D3(BJ)": -2.09, "ωB97M-V": -2.02, "spread": "0.47 eV (25%)"}, "desorption_barrier_of_the_by_product_eV": {"r²SCAN+rVV10": 0.79, "rev-vdW-DF2": 0.63, "optB88-vdW": 0.79, "HSE06-D3(BJ)": 0.6, "ωB97M-V": 0.87, "spread": "0.27 eV (34%)"}, "vibrations": "calculated", "log10_prefactor_per_second_at_250_C": 12.5, "notes_on_the_results": {"doubts": ["Another proposed path, which might be lower, came to nothing in DFT."]}}, "other_reactions": [{"equation": "HfCp(NMe₂)₃ → Hf(C₅H₅)(NMe₂)₂* + NMe₂*", "doubts": ["Some of these results are doubtful; see the notes after them."], "notes_on_the_results": {"doubts": ["No barrier was found.", "At 250 °C its product mostly falls back.", "Its path starts from a shallow minimum 1.08 eV above the bound molecule in r²SCAN+rVV10, so a molecule that has settled needs at least that much.", "On its path the molecule comes near its periodic image, so the values include that contact.", "Its reaction energy is that of a lower form of the product, to which no way was calculated."]}}, {"equation": "O–H* + HfCp(NMe₂)₃ → O–Hf(NMe₂)₃* + CpH", "doubts": ["Some of these results are doubtful; see the notes after them."], "r²SCAN+rVV10": {"reaction_energy_with_the_by_product_in_the_gas_eV": -0.36, "the_same_with_the_product_settled_to_a_lower_form_which_the_rates_do_not_use_eV": -1.19}, "notes_on_the_results": {"doubts": ["On its path the molecule comes near its periodic image, so the values include that contact."]}}], "notes_on_the_results": {"doubts": ["The face has rearranged under the bound molecule, in that 1 of its Hf–O bonds parted. The binding includes that, and no barrier to it was searched for."]}}}, "inhibitor_on_the_clean_surfaces": {"Ru(0001)": {"cell": "1.01 nm², 64 atoms before the gas, 3×3 k-points and 510 eV", "whole_molecule": {"held_by": "3 bonds between its S and the face's Ru and 5 bonds between its C and the face's Ru", "shortest_distances_Å": {"its S to the face's Ru": 2.35, "its C to the face's Ru": 2.12}, "its_most_stretched_bond": "C–C, by 4%", "bader_charge_of_the_bound_molecule_e": -0.58, "binding_energy_eV": {"r²SCAN+rVV10": -3.65, "rev-vdW-DF2": -3.16, "optB88-vdW": -2.77, "spread": "0.88 eV (24%)"}, "vibrations": "calculated", "desorption": {"log10_prefactor_per_second_at_250_C": 19.5, "log10_rate_constant_per_second": {"r²SCAN+rVV10": [-24.2, -15.9, -10.2], "rev-vdW-DF2": [-18.5, -11.2, -6.3], "optB88-vdW": [-13.8, -7.4, -3.1], "spread": [10.4, 8.5, 7.1]}}}, "fastest_reaction_by_r²SCAN+rVV10_at_250_C": {"equation": "PhSH → SPh* + H*, by S–H scission", "doubts": ["Some of these results are doubtful; see the notes after them."], "sort": "scission of its S–H bond", "lengths_at_its_top_Å": {"S–H, parting": 1.39}, "bader_charge_of_the_gas's_atoms_at_its_end_e": -0.97, "reaction_energy_eV": {"r²SCAN+rVV10": -5.01, "optB88-vdW": -4.16}, "vibrations": "calculated", "log10_prefactor_per_second_at_250_C": 12.5, "notes_on_the_results": {"doubts": ["Its saddle is very loose, or another motion's.", "Its reaction energy is that of a lower form of the product, to which no way was calculated."]}}, "other_reactions": [{"equation": "PhSH → S* + C₆H₅* + H*, in which further bonds part too", "r²SCAN+rVV10": {"reaction_energy_eV": -5.66}, "notes_on_the_results": {"doubts": ["Bonds other than its own changed too, and the energies include that."]}}]}, "HfO₂": {"cell": "1.19 nm², 105 atoms before the gas, 1×1 k-points and 540 eV", "whole_molecule": {"held_by": "1 bond between its S and the face's Hf", "shortest_distances_Å": {"its S to the face's Hf": 3.02}, "bader_charge_of_the_bound_molecule_e": 0.05, "binding_energy_eV": {"r²SCAN+rVV10": -1.06, "rev-vdW-DF2": -0.89, "optB88-vdW": -1.11, "HSE06-D3(BJ)": -1.26, "ωB97M-V": -1.1, "spread": "0.37 eV (35%)"}, "vibrations": "calculated", "desorption": {"log10_prefactor_per_second_at_250_C": 17.6, "log10_rate_constant_per_second": {"r²SCAN+rVV10": [6.3, 8.5, 9.9], "rev-vdW-DF2": [8.3, 10.1, 11.3], "optB88-vdW": [5.6, 7.9, 9.5], "HSE06-D3(BJ)": [3.9, 6.5, 8.3], "ωB97M-V": [5.9, 8.1, 9.6], "spread": [3.6, 3.0]}}}, "fastest_reaction_by_r²SCAN+rVV10_at_250_C": {"equation": "OH* + PhSH → SPh* + H₂O (one of its paths)", "sort": "condensation of its S–H with the face's O–H group", "lengths_at_its_top_Å": {"S–H, parting": 1.6, "H–O, forming": 1.29, "Hf–S, forming": 3.4}, "desorption_barrier_of_the_by_product_eV": {"r²SCAN+rVV10": 0.72, "rev-vdW-DF2": 0.61, "optB88-vdW": 0.64, "HSE06-D3(BJ)": 0.61, "ωB97M-V": 0.58, "spread": "0.14 eV (19%)"}, "vibrations": "calculated", "log10_prefactor_per_second_at_250_C": 12.6}, "other_reactions": [{"equation": "PhSH → SPh* + H*, by S–H scission", "r²SCAN+rVV10": {"reaction_energy_eV": -1.02}, "notes_on_the_results": {"doubts": ["At 250 °C its product mostly falls back."]}}, {"equation": "OH* + PhSH → SPh* + H₂O (one of its paths)", "doubts": ["Its top is the highest structure on the lowest way through all that DFT's search calculated, and may be no true saddle.", "Some of these results are doubtful; see the notes after them."], "notes_on_the_results": {"doubts": ["At 250 °C its product mostly falls back.", "Its rate has the by-product leave before the product takes its settled form. If the two go together, the reaction may last more readily than its rate says, by up to 2.2 decades in r²SCAN+rVV10 at 250 °C."]}}]}}, "inhibitor_layers": {"Ru(0001)": {"form": "a layer of C₆H₅S from PhSH, held by S–Ru and C–Ru bonds (PhSH → C₆H₅S* + ½ H₂)", "molecules_in_the_cell": 3, "molecules_per_nm2": 1.9, "height_Å": 2.6, "bonds_to_the_face": {"S–Ru": {"for_each_molecule": 3.0, "mean_Å": 2.54}, "C–Ru": {"for_each_molecule": 5.7, "mean_Å": 2.32}}, "share_of_the_face_hidden_from_above": 0.79, "widest_opening_from_above_Å": 2.1, "widest_opening_with_one_missing_Å": 7.2, "energy_of_adding_the_first_eV": {"r²SCAN+rVV10": -4.57, "rev-vdW-DF2": -4.14, "optB88-vdW": -3.82, "spread": "0.75 eV (16%)"}, "loss_by_H₂O": {"equation": "C₆H₅S* + H₂O → PhSH + OH*", "doubts": ["Some of these results are doubtful; see the notes after them."], "note": "In r²SCAN+rVV10 its top is crossed far faster than this, and the rate is set by the escape of what leaves.", "reaction_energy_with_the_by_product_adsorbed_eV": {"r²SCAN+rVV10": 0.67, "rev-vdW-DF2": 0.7, "optB88-vdW": 0.58, "spread": "0.12 eV (18%)"}, "reaction_energy_with_the_by_product_in_the_gas_eV": {"r²SCAN+rVV10": 3.87, "rev-vdW-DF2": 3.53, "optB88-vdW": 3.15, "spread": "0.72 eV (19%)"}, "the_same_with_the_product_settled_to_a_lower_form_which_the_rates_do_not_use_eV": {"r²SCAN+rVV10": 3.72, "rev-vdW-DF2": 3.42, "optB88-vdW": 3.06, "spread": "0.66 eV (18%)"}, "vibrations": "calculated", "notes_on_the_results": {"doubts": ["The layer is crowded, in that its weakest molecule gains 0.4 eV less than a lone one in r²SCAN+rVV10. Any one molecule's loss can relieve that, so a fast loss may only thin the layer."]}}}, "HfO₂": {"form": "a layer of C₆H₅S from PhSH, held by S–Hf bonds, in place of some of the face's OH (PhSH + OH* → C₆H₅S* + H₂O)", "height_Å": 4.6, "bonds_to_the_face": {"S–Hf": {"for_each_molecule": 1.8, "mean_Å": 2.68}}, "share_of_the_face_hidden_from_above": 0.97, "widest_opening_from_above_Å": 0.9, "widest_opening_with_one_missing_Å": 0.9, "face's_protons_left_in_the_cell": {"O–H": 3}, "energy_of_adding_the_first_eV": {"r²SCAN+rVV10": -0.27, "rev-vdW-DF2": -0.2, "optB88-vdW": -0.3, "HSE06-D3(BJ)": -0.56, "ωB97M-V": -0.3, "spread": "0.36 eV (133%)"}, "loss_by_heat": {"equation": "C₆H₅S* + H* → PhSH", "doubts": ["Some of these results are doubtful; see the notes after them."], "note": "In r²SCAN+rVV10 its top is crossed far faster than this, and the rate is set by the escape of what leaves.", "reaction_energy_with_the_by_product_adsorbed_eV": {"r²SCAN+rVV10": 0.23, "rev-vdW-DF2": 0.14, "optB88-vdW": 0.13, "HSE06-D3(BJ)": 0.32, "ωB97M-V": 0.29, "spread": "0.19 eV (83%)"}, "reaction_energy_with_the_by_product_in_the_gas_eV": {"r²SCAN+rVV10": 1.46, "rev-vdW-DF2": 1.24, "optB88-vdW": 1.48, "HSE06-D3(BJ)": 1.68, "ωB97M-V": 1.69, "spread": "0.45 eV (31%)"}, "vibrations": "calculated", "log10_rate_per_molecule_per_second": {"r²SCAN+rVV10": [2.9, 7.8], "rev-vdW-DF2": [5.5, 7.9, 9.4], "optB88-vdW": [2.6, 5.5, 7.5], "HSE06-D3(BJ)": [0.2, 3.7, 6.0], "ωB97M-V": [0.1, 3.6, 6.0]}, "notes_on_the_results": {"doubts": ["The layer is crowded, in that its weakest molecule gains 0.7 eV less than a lone one in r²SCAN+rVV10. Any one molecule's loss can relieve that, so a fast loss may only thin the layer."]}}, "loss_by_H₂O": {"equation": "C₆H₅S* + H₂O → PhSH + OH*", "doubts": ["Where a top has no imaginary vibration, its softest one is taken as the reaction's.", "Some of these results are doubtful; see the notes after them."], "reaction_energy_with_the_by_product_in_the_gas_eV": {"r²SCAN+rVV10": 0.03, "rev-vdW-DF2": 0.0, "optB88-vdW": 0.16, "HSE06-D3(BJ)": 0.42, "ωB97M-V": 0.14, "spread": "0.42 eV"}, "vibrations": "calculated", "notes_on_the_results": {"doubts": ["A stretch of its way has no located saddle, and a higher one may lie there.", "Its top has no imaginary vibration among the atoms that were moved, so it's very flat, or needs more of the face to move.", "The layer is crowded, in that its weakest molecule gains 0.7 eV less than a lone one in r²SCAN+rVV10. Any one molecule's loss can relieve that, so a fast loss may only thin the layer."]}}, "notes_on_the_results": {"doubts": ["At 200 °C, with the inhibitor at 100 Pa and what it gives off at 0.1 Pa, this layer's free energy is about 0.4 eV a cell above that of a layer of 3 molecules, by r²SCAN+rVV10 and a lone molecule's thermal terms. So it would fill only with more of the inhibitor, or less of that gas."]}}}, "precursor_on_a_full_layer": {"Ru(0001)": {"cell": "1.57 nm², with 136 atoms in the slab and its layer, 2×2 k-points and a cutoff of 510 eV", "whole_molecule": {"held_by": "no bond or hydrogen bond, going by distances", "shortest_distances_Å": {"its H to an inhibitor's H": 2.05}, "height_of_its_Hf_above_the_undisturbed_layer's_highest_heavy_atom_Å": 4.1, "bader_charge_of_the_bound_molecule_e": 0.0, "binding_energy_eV": {"r²SCAN+rVV10": -0.92, "rev-vdW-DF2": -0.77, "optB88-vdW": -1.03, "spread": "0.26 eV (28%)"}, "vibrations": "estimated", "desorption": {"log10_prefactor_per_second_at_250_C": 19.1, "log10_rate_constant_per_second": {"r²SCAN+rVV10": [9.5, 11.4, 12.6], "rev-vdW-DF2": [11.3, 12.8, "at once"], "optB88-vdW": [8.2, 10.3, 11.7], "spread": [3.1, 2.5, null]}}}, "fastest_reaction_by_r²SCAN+rVV10_at_250_C": {"equation": "HfCp(NMe₂)₃ → C₁₁H₂₂HfN₃* + H*, by C–H scission", "doubts": ["Some of these results are doubtful; see the notes after them."], "sort": "scission of one of its C–H bonds", "lengths_at_its_top_Å": {"C–H, parting": 1.52}, "reaction_energy_eV": {"r²SCAN+rVV10": -0.35, "rev-vdW-DF2": -0.09, "optB88-vdW": -0.35, "spread": "0.26 eV (74%)"}, "vibrations": "estimated", "log10_prefactor_per_second_at_250_C": 12.1, "notes_on_the_results": {"doubts": ["By r²SCAN+rVV10 at 250 °C its H could return within a second, so its rate holds only if that H is carried off.", "The search moved inhibitors by up to 2.0 Å across the face, and the energies include that. No barrier to those moves was calculated, so the layer may block more than this shows."]}}, "other_reactions": [{"equation": "HfCp(NMe₂)₃ → Hf(C₅H₅)(NMe₂)₂* + NMe₂*", "doubts": ["Some of these results are doubtful; see the notes after them."], "r²SCAN+rVV10": {"reaction_energy_eV": 0.06}, "notes_on_the_results": {"doubts": ["At 250 °C its product mostly falls back.", "The search moved inhibitors by up to 2.1 Å across the face, and the energies include that. No barrier to those moves was calculated, so the layer may block more than this shows."]}}, {"equation": "[C₆H₅S]* + HfCp(NMe₂)₃ → NMe₂* + [C₆H₅S]Hf(C₅H₅)(NMe₂)₂*, where the inhibitor's group is in square brackets", "doubts": ["Some of these results are doubtful; see the notes after them."], "r²SCAN+rVV10": {"reaction_energy_eV": -0.02}, "notes_on_the_results": {"doubts": ["Its saddle wasn't followed down to the reactants and the products."]}}]}, "HfO₂": {"note": "These take the layer as given, though r²SCAN+rVV10 doesn't show it to stay at 150 or 250 or 350 °C.", "cell": "1.19 nm², with 155 atoms in the slab and its layer, 1×1 k-points and a cutoff of 540 eV", "not_searched": ["The clean face's reaction O–H* + HfCp(NMe₂)₃ → O–Hf(NMe₂)₃* + CpH wasn't searched here.", "The clean face's reaction HfCp(NMe₂)₃ → Hf(C₅H₅)(NMe₂)₂* + NMe₂* wasn't searched here."], "whole_molecule": {"held_by": "no bond or hydrogen bond, going by distances", "shortest_distances_Å": {"its N to an inhibitor's H": 2.51}, "height_of_its_Hf_above_the_undisturbed_layer's_highest_heavy_atom_Å": 2.6, "bader_charge_of_the_bound_molecule_e": 0.01, "binding_energy_eV": {"r²SCAN+rVV10": -0.82, "rev-vdW-DF2": -0.74, "optB88-vdW": -1.06, "HSE06-D3(BJ)": -0.89, "ωB97M-V": -0.95, "spread": "0.32 eV (39%)"}, "vibrations": "estimated", "desorption": {"log10_prefactor_per_second_at_250_C": 19.1, "log10_rate_constant_per_second": {"r²SCAN+rVV10": [10.6, 12.3, "at once"], "rev-vdW-DF2": [11.6, "at once", "at once"], "optB88-vdW": [7.8, 10.0, 11.5], "HSE06-D3(BJ)": [9.9, 11.7, 12.8], "ωB97M-V": [9.1, 11.0, 12.3], "spread": [3.8, null, null]}}}}}, "precursor_on_a_layer_with_one_molecule_missing": {"Ru(0001)": {"cell": "1.57 nm², with 124 atoms in the slab and its layer, 2×2 k-points and a cutoff of 510 eV", "doubts": ["Some of these results are doubtful; see the notes after them."], "not_searched": ["No further reaction was searched, since in the learned potential the precursor reacts freely with the face itself."], "whole_molecule": {"held_by": "bonding of its Hf to the face's Ru and bonding of its N to the face's Ru", "shortest_distances_Å": {"its N to the face's Ru": 2.21, "its Hf to the face's Ru": 2.91}, "height_of_its_Hf_above_the_undisturbed_layer's_highest_heavy_atom_Å": 0.5, "bader_charge_of_the_bound_molecule_e": 0.02, "binding_energy_eV": {"r²SCAN+rVV10": -2.2, "rev-vdW-DF2": -1.49, "optB88-vdW": -1.54, "spread": "0.71 eV (32%)"}, "vibrations": "estimated", "desorption": {"log10_prefactor_per_second_at_250_C": 24.6, "log10_rate_constant_per_second": {"r²SCAN+rVV10": [-0.9, 4.0, 7.3], "rev-vdW-DF2": [7.5, 10.8, 13.0], "optB88-vdW": [6.9, 10.3, 12.6], "spread": [8.4, 6.8, 5.7]}}}, "fastest_reaction_by_r²SCAN+rVV10_at_250_C": {"equation": "HfCp(NMe₂)₃ → C₁₁H₂₂HfN₃* + H*, by C–H scission", "doubts": ["Some of these results are doubtful; see the notes after them."], "sort": "scission of one of its C–H bonds", "lengths_at_its_top_Å": {"C–H, parting": 1.48}, "reaction_energy_eV": {"r²SCAN+rVV10": -2.46, "rev-vdW-DF2": -1.8, "optB88-vdW": -1.74, "spread": "0.72 eV (29%)"}, "vibrations": "estimated", "log10_prefactor_per_second_at_250_C": 13.1, "notes_on_the_results": {"doubts": ["By r²SCAN+rVV10 at 250 °C its H could return within a second, so its rate holds only if that H is carried off.", "Its saddle wasn't followed down to the reactants and the products.", "The search moved inhibitors by up to 1.7 Å across the face, and the energies include that. No barrier to those moves was calculated, so the layer may block more than this shows."]}}, "notes_on_the_results": {"doubts": ["The search moved inhibitors by up to 1.8 Å across the face, and the energies include that. No barrier to those moves was calculated, so the layer may block more than this shows."]}}, "HfO₂": {"note": "These take the layer as given, though r²SCAN+rVV10 doesn't show it to stay at 150 or 250 or 350 °C.", "cell": "1.19 nm², with 145 atoms in the slab and its layer, 1×1 k-points and a cutoff of 540 eV", "not_searched": ["The clean face's reaction O–H* + HfCp(NMe₂)₃ → O–Hf(NMe₂)₃* + CpH wasn't searched here.", "The clean face's reaction HfCp(NMe₂)₃ → Hf(C₅H₅)(NMe₂)₂* + NMe₂* wasn't searched here."], "whole_molecule": {"held_by": "no bond or hydrogen bond, going by distances", "shortest_distances_Å": {"its H to an inhibitor's S": 2.73}, "height_of_its_Hf_above_the_undisturbed_layer's_highest_heavy_atom_Å": 1.4, "bader_charge_of_the_bound_molecule_e": -0.01, "binding_energy_eV": {"r²SCAN+rVV10": -0.9, "rev-vdW-DF2": -0.77, "optB88-vdW": -1.18, "HSE06-D3(BJ)": -0.96, "ωB97M-V": -1.09, "spread": "0.41 eV (46%)"}, "vibrations": "estimated", "desorption": {"log10_prefactor_per_second_at_250_C": 19.1, "log10_rate_constant_per_second": {"r²SCAN+rVV10": [9.7, 11.5, 12.7], "rev-vdW-DF2": [11.3, 12.8, "at once"], "optB88-vdW": [8.9, 10.5], "HSE06-D3(BJ)": [8.9, 10.9, 12.2], "ωB97M-V": [7.4, 9.7, 11.2]}}}}}, "comparison": {"about": "These are calculated steps on ideal slabs, and no forecast of whether or where a film grows, even where the methods agree. A rule that we built on such steps called 22 of 50 published cases of selective deposition rightly (44%), where always saying “no selectivity” gets 25. What follows comes from the same states as the rates above. The precursor's uptake is how often an empty site gains it for at least a second. Where the bound molecule stays that long, every collision is assumed to count, less any that a calculated saddle before that state turns back. Otherwise it's the collisions times the chance of its likeliest reaction that leaves its central atom there. It has a range where a product can fall back or carry that atom off, or where the whole molecule, if it ignored its neighbours, would fill most sites but leaves within a second, as the further step that uses that state up takes a second or no time. Where r²SCAN+rVV10 has a by-product leave within that second, its calculated exit is the further step, and gives no range. By our own criterion the inhibitor stays where a lone molecule takes the layer's form within 100 s at 100 Pa, and then can't return to the gas within a second. A form that loses an H to a metal, or an acidic one to a bare metallic nitride's N or a metal's adsorbed O (whose hop to the metal is assumed), stays instead unless it's over 0.2 eV uphill in free energy, with that H adsorbed or gone as H₂ at 0.1 Pa, and always where we lack the H's energy. The layer is then taken to be complete, unless heat removes one of its molecules, or takes one over the top of a scission on a metal (other than a β hydrogen's), within a second, which may only thin it, and the precursor then has no rate. Nor has it where a form that wouldn't last crosses such a top, or loses one of two fragments other than H, sooner than it returns to the gas. Otherwise, where no form stays the surface is taken to be clean, though a few molecules may still break there, and where only another form does, whose layer wasn't calculated, the precursor has no rate. A layer is full by our own cut-off on what a further molecule gains, and a missing molecule's site is as it was before the inhibitor came. Further bonds, cross-links and reactions of a molecule's leftover ligands are left out, and only a few sorts of loss were searched. A form that has given off a by-product is assumed not to return, though on a hydroxylated oxide it might, by taking a neighbouring OH's proton.", "the_inhibitor's_fate": {"Ru(0001)": {"note": "These leave out its decomposition, which has no calculated rate.", "r²SCAN+rVV10": ["stays unless it decomposes", "stays unless it decomposes", "stays unless it decomposes"], "rev-vdW-DF2": ["stays unless it decomposes", "stays unless it decomposes", "stays unless it decomposes"], "optB88-vdW": ["stays unless it decomposes", "stays unless it decomposes", "stays unless it decomposes"]}, "HfO₂": {"r²SCAN+rVV10": ["thins or decomposes", "thins or decomposes", "thins or decomposes"], "rev-vdW-DF2": ["thins or decomposes", "thins or decomposes", "thins or decomposes"], "optB88-vdW": ["thins or decomposes", "thins or decomposes", "thins or decomposes"], "HSE06-D3(BJ)": ["thins or decomposes", "thins or decomposes", "thins or decomposes"], "ωB97M-V": ["thins or decomposes", "thins or decomposes", "thins or decomposes"]}}, "log10_of_the_precursor's_uptake_on_Ru(0001)_over_that_on_HfO₂": {"without the inhibitor": {"r²SCAN+rVV10": [0.0, 0.0, 0.0], "rev-vdW-DF2": [0.0, 0.0, 0.3], "optB88-vdW": [0.0, 0.0, 0.0], "spread": [0.0, 0.0, 0.3]}}, "at_250_C": {"the inhibitor": "By r²SCAN+rVV10, on Ru(0001) the inhibitor stays unless it decomposes, and on HfO₂ it thins or decomposes. On Ru(0001) one more molecule would still lower the free energy, by about 1.4 eV, so a real layer is probably denser, and may block better. On Ru(0001) no rate is given for the layer's loss by heat. On HfO₂ heat removes a better-held molecule of the layer in about 10^-6 s (C₆H₅S* + H* → PhSH, +1.5 eV), which may only thin it, as it's crowded. What that leaves can differ from the calculated gap. On HfO₂ H₂O removes a better-held molecule of the layer in very roughly 10^1 s (C₆H₅S* + H₂O → PhSH + OH*, +0.0 eV), which may only thin it, as it's crowded. What that leaves can differ from the calculated gap.", "without the inhibitor": "By r²SCAN+rVV10, on Ru(0001) the precursor binds by 3.5 eV and stays, and is assumed to be taken up at every collision, which is an upper limit, as any barrier on its way in is left out. On HfO₂ the precursor is taken up by reacting (O–H* + HfCp(NMe₂)₃ → O–Hf(C₅H₅)(NMe₂)₂* + HNMe₂), at about 10^4 s⁻¹. Its calculated uptake is within tenfold on the two by all 3 methods. It's over 1 s⁻¹ on both by all 3 methods."}}, "run_times": {"about": "Measured hours of all the calculations that this pair draws on, most of which other records share. A card is a GPU.", "programs": ["dft", "dft", "PET-MAD-S 1.6.0", "simple-dftd3 1.7"], "r²SCAN+rVV10": {"core_hours": 1948.36, "card_hours": 0.13}, "rev-vdW-DF2": {"core_hours": 268.74}, "optB88-vdW": {"core_hours": 222.77}, "HSE06-D3(BJ)": {"core_hours": 79.9, "card_hours": 0.28}, "ωB97M-V": {"core_hours": 228.35, "card_hours": 0.58}, "searches, and other runs": {"core_hours": 762.38, "card_hours": 0.42}}}